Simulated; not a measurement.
{"formula": "CsUTaS6", "space_group": "P312", "property": "band gap", "method": {"name": "HSE06, without phonons or spin–orbit coupling, but for the values that name the coupling", "program": "dft", "known_error": "In our three tests on gaps that end in an empty f level, HSE06 without spin–orbit coupling lay 0 to 1.1 eV above the measured optical gap."}, "notes": ["HSE06's band edges were sought on its k-mesh, at points where the ground state's bands lie at or near their edges, and where its own levels pointed to a narrower gap. So a place that symmetry doesn't fix is usually taken from those bands, and is only rough.", "The change that spin–orbit coupling makes to the gap is from HSE06 made self-consistent with it.", "Coordinates of k are in the reciprocal axes of the conventional cell."], "structure": {"cell": {"a": 6.453, "c": 7.877}, "sites": [["Cs", "1a", 0, 0, 0], ["U", "1d", "1/3", "2/3", 0.5], ["Ta", "1f", "2/3", "1/3", 0.5], ["S", "6l", 0.383, 0.0119, 0.3166]], "relaxed_in": "r²SCAN+rVV10", "starting_structure": "a calculated one from the Alexandria database"}, "values": {"band_gap_eV": 1.86, "gap_type": "indirect", "valence_top_at": "Γ", "conduction_bottom_at": "M", "least_direct_gap_eV": 1.93, "least_direct_gap_at": "near k = (0.67, −0.33, 0.08)", "band_gap_with_spin_orbit_eV": 1.67, "gap_type_with_spin_orbit": "direct, or nearly so", "least_direct_gap_with_spin_orbit_eV": 1.67}, "ground_state": {"method": "r²SCAN+rVV10", "program": "dft", "energy_above_hull_meV_per_atom": 107, "band_gap_eV": 1.23, "band_gap_with_spin_orbit_eV": 1.01, "magnetic_order": "none"}, "run_times": {"this_property": ["HSE06 single point with band energies, 2 runs (9 atoms): 42 s (3×3×3 k-mesh, bands at 4 k-points) and 3.7 min (81 k-points, bands at 5 k-points) on 16 vCPUs.", "HSE06+SOC single point with band energies (9 atoms, 3×3×3 k-mesh, bands at 4 k-points): 2.9 min on 16 vCPUs (AMD EPYC).", "Together these used 1.9 vCPU-hours."]}}